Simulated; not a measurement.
{"formula": "TiMo", "space_group": "Amm2", "property": "plasma frequency and Fermi velocity", "method": {"name": "r²SCAN", "program": "The DFT code and BoltzTraP2 26.3.1", "known_error": "In our tests on 28 metals, its plasma frequencies missed the measured ones by 13% in the median and were mostly too high, most of all in the magnets Fe and FeSn, at 1.7 and 2.6 times the measured."}, "notes": ["BoltzTraP2 interpolated the bands from 1768 irreducible k-points. The sums over the Fermi surface are at 300 K, without spin–orbit coupling. The plasma frequency is Drude's, unscreened. All electrons are taken to have one mean free path λ, which isn't calculated. Correlations that make electrons heavier are left out."], "structure": {"cell": {"a": 4.433, "b": 6.411, "c": 8.964}, "sites": [["Ti", "2a", 0, 0, 0], ["Ti", "2b", 0.5, 0, 0.2295], ["Ti", "4d", 0, 0.2292, 0.7378], ["Mo", "2a", 0, 0, 0.4809], ["Mo", "2b", 0.5, 0, 0.7421], ["Mo", "4e", 0.5, 0.2459, 0.4876]], "relaxed_in": "r²SCAN", "starting_structure": "a calculated one from the Open Quantum Materials Database"}, "values": {"plasma_frequency_eV": 4.38, "rms_fermi_velocity_1e5_m_per_s": 3.56, "resistivity_times_mean_free_path_1e-16_ohm_m2": 10.1, "lowest_plasma_frequency_eV": 3.64, "highest_plasma_frequency_eV": 5.13, "resistivity_times_mean_free_path_along_best_axis_1e-16_ohm_m2": 7.74, "resistivity_times_mean_free_path_along_worst_axis_1e-16_ohm_m2": 13.3}, "ground_state": {"method": "r²SCAN", "program": "dft", "energy_above_hull_meV_per_atom": 43, "magnetic_order": "none"}, "notes_on_the_results": {"notes": ["The plasma frequency is 5.13 eV along b, 4.24 along c and 3.64 along a, with a root mean square of 4.38. On their own k-mesh, these sums have 0.92 states per eV and atom at the Fermi level.", "The resistivity times λ is 7.74 × 10⁻¹⁶ Ω m² along b, 10.8 along c and 13.3 along a, with a harmonic mean of 10.1.", "The remaining notes are on the crystal's structure and ground state.", "Another structure of this formula, one from Alexandria in space group Imma, lies 37 meV per atom below the crystal."]}, "run_times": {"this_property": ["r²SCAN single point with band energies (8 atoms, 360 k-points, bands at 115 k-points): 32 s on 4 vCPUs (Intel Xeon).", "r²SCAN single point with band energies, 7 runs (8 atoms, 360 k-points): from 11 s (bands at 275 k-points) to 22 s (bands at 884 k-points) on 16 vCPUs, summing to 2.0 min.", "BoltzTraP2, band interpolation and Boltzmann transport, 4 runs (8 atoms, 9 bands): from 3 s (115 irreducible k-points) to 16 s (1,768 irreducible k-points) on 4 vCPUs (AMD EPYC), summing to 29 s.", "Together these used 37 vCPU-minutes."]}}